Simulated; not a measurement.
{"formula": "CdSiSb2", "space_group": "I-42d", "property": "Seebeck coefficient against doping and temperature", "of": {"carriers": "holes"}, "method": {"name": "Boltzmann equation at a constant relaxation time, on r²SCAN's bands with spin–orbit coupling and without rVV10", "program": "The DFT code and BoltzTraP2 26.3.1", "known_error": "In our tests on 18 doped crystals with gaps under 1 eV in r²SCAN, it missed 76 measured coefficients by 24 μV/K in the median, and nine in ten by under 100."}, "notes": ["BoltzTraP2 interpolated the bands from 192 k-points that symmetry leaves distinct, and misses further points near the edges by about 2 meV.", "The undoped values hang on the gap, and the coefficient above all on the assumption that electrons and holes have the same relaxation time. At 300 and 600 K they hold only for a perfect crystal, since a real one's defects can outnumber so few carriers. At 300 K the coefficient can be tens of μV/K off, since the sums count no state over 18 kT from the Fermi level.", "Each mass is that of one parabolic band with as many holes and the same conductivity or Seebeck coefficient. Those are of the holes alone, and count the undoped crystal's own among them.", "The values without an axis are for grains of all orientations side by side.", "While one sign of carrier conducts, the coefficient depends on how the relaxation time changes with energy, and not on its length. The second set of values has scattering in proportion to the density of states, which in doped crystals missed measurements by more, nearly always falling short, and sometimes had the wrong sign.", "Doping only moves the Fermi level in the static crystal's bands, which is crude at 10²¹ per cm³. Phonon drag and polarons are left out, and whether the crystal can be so doped or so heated isn't calculated.", "The remaining notes are on the crystal's structure and ground state.", "Without spin–orbit coupling, a narrow gap in r²SCAN+rVV10 of a compound of Sb, Te, Hg or Tl can be too wide as well as too narrow.", "With spin–orbit coupling a gap in r²SCAN+rVV10 is usually too narrow, so it needn't be nearer the real one than the gap without."], "caution": "Some of these results are doubtful; see the notes after them.", "structure": {"cell": {"a": 6.318, "c": 11.984}, "sites": [["Cd", "4a", 0, 0, 0], ["Si", "4b", 0, 0, 0.5], ["Sb", "8d", 0.2788, 0.25, 0.125]], "relaxed_in": "r²SCAN+rVV10", "starting_structure": "a calculated one from the Alexandria database"}, "values": {"net_doping_per_cm3": [1e+18, 1e+19, 1e+20, 1e+21], "seebeck_coefficient_microvolt_per_K": {"300 K": [307, 158, 76, 29], "600 K": [458, 279, 140, 58], "900 K": [139, 351, 195, 86]}, "seebeck_coefficient_with_scattering_by_density_of_states_microvolt_per_K": {"300 K": [206, 59, 24, -3], "600 K": [303, 153, 50, -5], "900 K": [-184, 186, 83, 0]}, "seebeck_coefficient_by_axis_microvolt_per_K": {"a": {"300 K": [342, 181, 76, 29], "600 K": [478, 294, 141, 58], "900 K": [133, 357, 195, 84]}, "c": {"300 K": [275, 127, 74, 29], "600 K": [428, 254, 139, 60], "900 K": [150, 339, 195, 89]}}, "conductivity_over_relaxation_time_1e18_per_ohm_m_s": {"300 K": [0.13, 1.1, 7.9, 50], "600 K": [0.094, 0.89, 7.4, 48], "900 K": [0.16, 0.77, 6.7, 45]}, "conductivity_over_relaxation_time_by_axis_1e18_per_ohm_m_s": {"a": {"300 K": [0.092, 0.89, 8.0, 48], "600 K": [0.084, 0.82, 7.4, 46], "900 K": [0.15, 0.73, 6.6, 43]}, "c": {"300 K": [0.21, 1.4, 7.7, 54], "600 K": [0.12, 1.0, 7.5, 52], "900 K": [0.17, 0.84, 7.0, 49]}}, "undoped_seebeck_coefficient_microvolt_per_K": {"300 K": -502, "600 K": -248, "900 K": -169}, "undoped_seebeck_coefficient_with_scattering_by_density_of_states_microvolt_per_K": {"300 K": -838, "600 K": -425, "900 K": -271}, "undoped_seebeck_coefficient_by_axis_microvolt_per_K": {"a": {"300 K": -599, "600 K": -270, "900 K": -180}, "c": {"300 K": -371, "600 K": -213, "900 K": -149}}, "undoped_conductivity_over_relaxation_time_1e18_per_ohm_m_s": {"300 K": 2.7e-05, "600 K": 0.012, "900 K": 0.16}, "undoped_conductivity_over_relaxation_time_by_axis_1e18_per_ohm_m_s": {"a": {"300 K": 2.3e-05, "600 K": 0.011, "900 K": 0.15}, "c": {"300 K": 3.4e-05, "600 K": 0.014, "900 K": 0.17}}, "undoped_carriers_of_each_sign_per_cm3": {"300 K": 42000000000000.0, "600 K": 3.8e+16, "900 K": 7.2e+17}, "fermi_level_below_the_valence_band_top_eV": {"300 K": [-0.02, 0.06, 0.19, 0.49], "600 K": [-0.13, 0.0, 0.17, 0.48], "900 K": [-0.24, -0.08, 0.13, 0.45]}, "conductivity_mass_in_electron_masses": {"300 K": [0.22, 0.27, 0.36, 0.56], "600 K": [0.3, 0.32, 0.38, 0.58], "900 K": [0.36, 0.37, 0.42, 0.62]}, "seebeck_mass_in_electron_masses": {"300 K": [0.23, 0.3, 0.56, 0.96], "600 K": [0.39, 0.43, 0.6, 0.99], "900 K": [0.54, 0.55, 0.66, 1.0]}, "highest_power_factor_over_relaxation_time_1e10_W_per_m_K2_s": {"300 K": 4.6, "600 K": 17, "900 K": 34}, "doping_at_that_power_factor_per_cm3": {"300 K": 1e+20, "600 K": 6e+20, "900 K": 7e+20}, "seebeck_coefficient_at_that_power_factor_microvolt_per_K": {"300 K": 66, "600 K": 71, "900 K": 101}, "with_a_coefficient_of_at_least_100_microvolt_per_K": {"highest_power_factor_over_relaxation_time_1e10_W_per_m_K2_s": {"300 K": 3.9, "600 K": 16}, "doping_at_that_power_factor_per_cm3": {"300 K": 4e+19, "600 K": 2e+20}, "seebeck_coefficient_at_that_power_factor_microvolt_per_K": {"300 K": 101, "600 K": 101}}, "gap_of_these_bands_eV": 0.51}, "ground_state": {"method": "r²SCAN+rVV10", "program": "dft", "energy_above_hull_meV_per_atom": 79, "magnetic_order": "none"}, "notes_on_the_results": {"notes": ["The undoped crystal's own electrons and holes change the coefficient by 10 μV/K or more up to 10¹⁹ per cm³ at 900 K, and the second set's often at heavier doping and lower temperature too. Those values hang on the gap, and on giving electrons and holes the same relaxation time. r²SCAN usually makes a gap too narrow. HSE06 gives these bands a gap of 0.84 eV.", "The bands have a gap of 0.51 eV, against a gap of 0.65 eV without spin–orbit coupling.", "Within 0.3 eV of their top, the valence bands have maxima at Γ (one valley) and at Γ (one valley, 0.15 eV lower).", "The highest power factor is sought among the dopings of 10¹⁷ to 10²¹ per cm³ that give the coefficient the carriers' own sign, and leave the Fermi level within 0.5 eV of the gap. At 300 and 600 K its coefficient is under 100 μV/K in size, so the carriers' own conduction of heat would leave a poor thermoelectric."]}, "run_times": {"this_property": ["r²SCAN single point, 2 runs (8 atoms): 6 s (36 k-points) and 9 s (200 k-points) on 4 vCPUs (AMD EPYC).", "r²SCAN single point with band energies, 2 runs (8 atoms, 5×5×5 k-mesh): 9 s (bands at 3 k-points) and 19 s (bands at 61 k-points) on 4 vCPUs (AMD EPYC).", "r²SCAN+SOC single point with band energies, 4 runs (8 atoms, 75 k-points): from 11 s (bands at 19 k-points) to 32 s (bands at 96 k-points) on 16 vCPUs (AMD EPYC), summing to 80 s.", "BoltzTraP2, band interpolation and Boltzmann transport (8 atoms, 16 bands, 192 irreducible k-points): 8 s on 4 vCPUs (Intel Xeon).", "BoltzTraP2, band interpolation and search for valleys (8 atoms, 16 bands, 192 irreducible k-points): 9 s on 4 vCPUs (Intel Xeon).", "Together these used 25 vCPU-minutes."]}}